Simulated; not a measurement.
{"formula": "Yb5Au3", "space_group": "I4/mcm", "property": "Mössbauer parameters", "of": {"nucleus": "197Au"}, "method": {"name": "r²SCAN", "program": "dft", "known_error": "Those of linear gold(I) were 11 to 38% too small, and those of square-planar gold(III) up to 1.9 mm/s off, most of all where the measured one is near zero."}, "notes": ["Spin–orbit coupling is left out, which can move the gradients at and beside Yb and Au. In our tests it moved some heavy elements' by next to nothing, and Bi's in Bi₂Se₃ by over half.", "The line was fitted to shifts from −1.47 to +2.45 mm/s, so one outside that range may be further off.", "The remaining notes are on the crystal's structure and ground state.", "r²SCAN binds trivalent Yb too weakly, by about 0.6 eV for each Yb atom beyond its usual error, and divalent YbCl₂ by 0.4, in our tests against measurement. It also puts Yb's filled 4f levels too high, which narrows the gap of a compound of divalent Yb or closes it."], "values": {"sites": {"Au1": {"isomer_shift_mm_per_s": null, "quadrupole_splitting_mm_per_s": -0.91, "Vzz_1e21_V_per_m2": -8.6, "asymmetry": 0, "Vzz_axis": "along c (towards a neighbouring Yb)"}, "Au2": {"isomer_shift_mm_per_s": null, "quadrupole_splitting_mm_per_s": -1.03, "Vzz_1e21_V_per_m2": -9.68, "asymmetry": 0.09, "Vzz_axis": "at right angles to c (towards a neighbouring Au)"}}}, "structure": {"cell": {"a": 7.677, "c": 14.061}, "sites": [["Yb", "4c", 0, 0, 0], ["Yb", "16l", 0.1674, 0.6674, 0.1457], ["Au", "4a", 0, 0, 0.25], ["Au", "8h", 0.3679, 0.8679, 0]], "relaxed_in": "r²SCAN", "starting_structure": "a measured one from the Crystallography Open Database"}, "ground_state": {"method": "r²SCAN", "program": "dft", "energy_above_hull_meV_per_atom": 0, "magnetic_order": "none"}, "notes_on_the_results": {"notes": ["The parameters are for atoms at rest. Velocities are for the γ ray of 77.3 keV. The splitting has the sign of eQVzz, for the ground level's tabulated quadrupole moment Q of +547 mb (Stone, IAEA, INDC(NDS)-0833, 2021). A site's number counts its element's sites in the structure's order.", "At Au1 the isomer shift comes out as +6.03 mm/s.", "At Au2 the isomer shift comes out as +7.69 mm/s.", "By Löwdin's projections in the DFT code, Au1's d orbitals hold 9.60 electrons, and dxy + dx²−y² − (dxz + dyz)/2 − dz² is −0.01, with z along the axis of Vzz; Au2's d orbitals hold 9.58 electrons, and dxy + dx²−y² − (dxz + dyz)/2 − dz² is −0.01, with z along the axis of Vzz. These counts move charge from anions to cations, so they compare only between sites with like neighbours, and to about 0.03 electron. A positive imbalance makes Vzz more positive, but uneven p orbitals, which aren't counted, often outweigh it.", "The isomer shift is against a source in Pt, from the density at the nucleus by a straight line that is fitted to the measured shifts of 12 sites. It misses those by nearly a fifth of their range, so the shift isn't given as a value."]}, "run_times": {"this_property": ["r²SCAN single point with electric field gradients (16 atoms, 432 k-points): 4.5 min on 4 vCPUs (Intel Xeon).", "r²SCAN single point with electric field gradients on a coarser k-mesh as a check (16 atoms, 245 k-points): 58 s on 4 vCPUs (Intel Xeon).", "r²SCAN single point (16 atoms, 245 k-points): 35 s on 16 vCPUs (AMD EPYC).", "Together these used 31 vCPU-minutes."]}}